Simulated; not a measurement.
{"material": "Ca5Pd6Ge6", "space_group": "Im-3m (229)", "method": "Plane-wave PAW DFT in our DFT code, on a perfect, fully ordered crystal, which may really be disordered, or stable only at another pressure or temperature. The main method, r²SCAN, relaxed it at 0 K within its space group, and searched its primitive cell for a lower electronic or magnetic state. Its Fermi surface is in r²SCAN, PBEsol, LAK (the meta-GGA of Lebeda, Aschebrock and Kümmel), HSE06 and r²SCAN with spin–orbit coupling, all from that structure and any moments, with no further search. Spin–orbit coupling is left out unless it's named. The interpolated bands were cut into sheets at a row of energies, for a thermal mean at 295 K, and Chambers's formula was summed over the electrons' semiclassical orbits on them, without magnetic breakdown. Except in any section on phonons, the scattering isn't calculated. Every state is assumed to have either the same mean free path λ or the same relaxation time, whose size then cancels from the weak-field Hall coefficient.", "definitions": "The Hall tensor R is that of E = (R B) × J, and is negative for electrons. Its mean is a third of its trace. The Hall density is 1/|eR|, from that mean, and counts the carriers only for a single round pocket. ρλ is the resistivity times an equal path, and its mean is that of the mean conductivity. The Hall mobility is the size of the mean R over the mean resistivity, so in an anisotropic metal it mixes directions. It's left out where the anisotropy is extreme, or puts it above the mobility for every choice of axes. The ballistic conductance is per area of the named plane. x lies along a, y in the plane of a and b, and z at right angles to both.", "tests": "Our tests, as shares of a Hall tensor's largest component (or of 0.5e-10 m³/C, if that is more), for assumed scattering: in the main method, finer meshes and sheets moved about 4,000 metals' tensors at 0 K by a median 0.3%, about one in 100 by over 10%, and the worst by 56%. Our own sum over the triangles stands in for the orbits where the usual sheets failed, where ρλ differs over tenfold between directions, or where the tensors at 0 and 295 K lie very far apart. In PBEsol, VASP with BoltzTraP2 repeated 131 cells of up to 8 atoms within a median 2.5% for equal paths and 5% for equal times, though a tenth were over about 20% off, and the worst 73%. The finer settings moved the mean transverse magnetoresistance at 100 T nm by a median 0.3% of itself and up to 20%, where it's over 0.001%. HSE06's k-mesh is twice as coarse as the others', and neither it nor the phonons' meshes were tested.", "lab_check": "Our Hall coefficients missed their lab check, which was fixed beforehand for equal paths. In 15 nonmagnetic compounds at room temperature, two of them silicides and none an aluminide, the main method's differed from the measured ones by a median 59%, with one sign wrong, and 5 of 14 elements' signs were wrong too. For equal times the compounds' differed by 57%, with no sign wrong. With the phonons' own scattering they differed by 39%, with no sign wrong, in the 14 that gave a value. Most of the measurements are of films or were read off figures, and three doubtful ones were left out. Other studies of three of our worst misses, which we looked for only afterwards, differ from those used by up to tenfold and lie nearer to ours, so these figures may overstate our errors up to twofold.", "doubts": ["Some of these results are doubtful; see the notes after them."], "with_the_phonons'_scattering": "Its phonons weren't calculated, so its stability is unchecked too.", "Hall_coefficient_at_295_K_for_assumed_scattering_1e-10_m3_C": {"r²SCAN": {"equal_mean_free_paths": 3.77, "equal_relaxation_times": -0.144}, "PBEsol": {"equal_mean_free_paths": 3.82, "equal_relaxation_times": -0.35}, "LAK": {"equal_mean_free_paths": 3.57, "equal_relaxation_times": -0.475}, "HSE06": {"equal_mean_free_paths": 4.07, "equal_relaxation_times": 0.2}, "r²SCAN with spin–orbit coupling": {"equal_mean_free_paths": 3.7, "equal_relaxation_times": -0.225}}, "its_mean_for_equal_paths": {"sign": "All 5 methods with a value have it positive, though they share that assumption.", "range_across_methods_1e-10_m3_C": 0.5, "as_percent_of_their_mean_size": 13.0, "equal_times_give_the_opposite_sign_in": ["r²SCAN", "PBEsol", "LAK", "r²SCAN with spin–orbit coupling"]}, "from_that_mean": {"HSE06": {"sign": "as of holes", "Hall_density_1e22_per_cm3": 1.53, "Hall_density_per_atom": 0.305, "Hall_mobility_for_each_nm_of_path_cm2_V_s": 1.92}}, "by_band_in_r²SCAN_for_equal_paths": {"about": "The bands near the Fermi level, upwards in energy, but for those with next to no part. Two that a screw axis sticks together on a face of the zone count as one.", "bands": [{"percent_of_the_conductivity": 21.3, "part_of_the_mean_Hall_coefficient_1e-10_m3_C": 1.7}, {"percent_of_the_conductivity": 41.5, "part_of_the_mean_Hall_coefficient_1e-10_m3_C": 4.24}, {"percent_of_the_conductivity": 37.2, "part_of_the_mean_Hall_coefficient_1e-10_m3_C": -2.16}]}, "magnetoresistance": {"about": "The rise of the resistivity in a field, in % and to no finer than 0.001, for equal paths. It depends only on the field times the path. A mean is over fields and currents along x, y and z. These values have no lab check.", "transverse_mean": {"r²SCAN": {"100 T nm": 2.6, "1000 T nm": 58.0}, "PBEsol": {"100 T nm": 2.7, "1000 T nm": 60.0}, "LAK": {"100 T nm": 2.6, "1000 T nm": 59.0}, "HSE06": {"100 T nm": 2.5, "1000 T nm": 57.0}, "r²SCAN with spin–orbit coupling": {"100 T nm": 2.2, "1000 T nm": 57.0}}, "longitudinal_mean": {"r²SCAN": {"100 T nm": 1.4, "1000 T nm": 14.0}, "PBEsol": {"100 T nm": 1.5, "1000 T nm": 16.0}, "LAK": {"100 T nm": 1.3, "1000 T nm": 14.0}, "HSE06": {"100 T nm": 1.3, "1000 T nm": 14.0}, "r²SCAN with spin–orbit coupling": {"100 T nm": 0.97, "1000 T nm": 12.0}}}, "Fermi_surface": {"r²SCAN": {"rho_lambda_1e-16_ohm_m2": 21.2, "mean_speed_1e5_m_s": 6.69, "ballistic_conductance_1e15_S_m2": {"(001)": 0.35, "(110)": 0.358, "(111)": 0.326}}, "PBEsol": {"rho_lambda_1e-16_ohm_m2": 20.7, "mean_speed_1e5_m_s": 6.29, "ballistic_conductance_1e15_S_m2": {"(001)": 0.358, "(110)": 0.367, "(111)": 0.336}}, "LAK": {"rho_lambda_1e-16_ohm_m2": 21.1, "mean_speed_1e5_m_s": 6.75, "ballistic_conductance_1e15_S_m2": {"(001)": 0.352, "(110)": 0.36, "(111)": 0.329}}, "HSE06": {"rho_lambda_1e-16_ohm_m2": 21.3, "mean_speed_1e5_m_s": 7.75, "ballistic_conductance_1e15_S_m2": {"(001)": 0.35, "(110)": 0.357, "(111)": 0.325}}, "r²SCAN with spin–orbit coupling": {"rho_lambda_1e-16_ohm_m2": 21.5, "mean_speed_1e5_m_s": 6.58, "ballistic_conductance_1e15_S_m2": {"(001)": 0.345, "(110)": 0.353, "(111)": 0.323}}}, "at_0_K": {"Hall_coefficient_1e-10_m3_C": {"r²SCAN": {"equal_mean_free_paths": 4.33, "equal_relaxation_times": 0.018}}, "largest_change_of_a_component_with_finer_meshes_and_sheets_in_r²SCAN": {"equal_mean_free_paths": {"1e-10_m3_C": 0.014, "percent_of_the_largest_component": 0.3}, "equal_relaxation_times": {"1e-10_m3_C": 0.005, "percent_of_the_largest_component": 28.0}}}, "copper_calculated_likewise": {"Hall_coefficient_at_295_K_1e-10_m3_C": {"with_the_phonons'_scattering": {"r²SCAN": -0.399, "PBEsol": -0.389, "RPBE": -0.477}, "equal_mean_free_paths": {"r²SCAN": -0.357, "PBEsol": -0.358, "LAK": -0.35, "HSE06": -0.375}, "equal_relaxation_times": {"r²SCAN": -0.452, "PBEsol": -0.453, "LAK": -0.444, "HSE06": -0.472}}, "transverse_magnetoresistance_at_100_T_nm_percent": {"r²SCAN": 0.027, "PBEsol": 0.027, "LAK": 0.027, "HSE06": 0.028}}, "structure_in_r²SCAN": {"conventional_cell": {"lengths_A": [8.775, 8.775, 8.775], "angles_deg": [90.0, 90.0, 90.0]}, "primitive_vectors_A": [[-4.3875, 4.3875, 4.3875], [4.3875, -4.3875, 4.3875], [4.3875, 4.3875, -4.3875]], "fractional_sites": [["Ca", 0.0, 0.0, 0.0], ["Ca", 0.5, 0.5, 0.5], ["Ca", 0.0, 0.0, 0.5], ["Ca", 0.0, 0.5, 0.0], ["Ca", 0.5, 0.0, 0.0], ["Pd", 0.5, 0.75, 0.25], ["Pd", 0.5, 0.25, 0.75], ["Pd", 0.25, 0.5, 0.75], ["Pd", 0.75, 0.5, 0.25], ["Pd", 0.75, 0.25, 0.5], ["Pd", 0.25, 0.75, 0.5], ["Ge", 0.0, 0.3484, 0.3484], ["Ge", 0.0, 0.6516, 0.6516], ["Ge", 0.3484, 0.0, 0.3484], ["Ge", 0.6516, 0.0, 0.6516], ["Ge", 0.3484, 0.3484, 0.0], ["Ge", 0.6516, 0.6516, 0.0]]}, "notes_on_the_results": {"doubts": ["In HSE06 the program warned of a possible lower state, with a gap or unpaired spins, though true metals can get that warning too. None was searched for.", "The mean Hall coefficient's sign depends on the scattering: r²SCAN's for equal paths is the opposite of that for equal times, and so may be wrong."]}, "run_times": ["r²SCAN relaxation of the crystal, with a search for lower electronic states, in our DFT code (17 atoms): 147 s on 32 vCPUs (Intel Xeon).", "r²SCAN Fermi sheets at 295 K, with their orbits in a magnetic field, in our DFT code (17 atoms): 262 s on 16 vCPUs (Intel Xeon).", "r²SCAN Fermi sheets at 0 K, with their orbits in a magnetic field, in our DFT code, 2 runs (17 atoms): 38 to 72 s each on 16 vCPUs (AMD EPYC, Intel Xeon).", "PBEsol Fermi sheets at 295 K, with their orbits in a magnetic field, in our DFT code (17 atoms): 132 s on 16 vCPUs (AMD EPYC).", "LAK Fermi sheets at 295 K, with their orbits in a magnetic field, in our DFT code (17 atoms): 170 s on 16 vCPUs (AMD EPYC).", "HSE06 Fermi sheets at 295 K, with their orbits in a magnetic field, in our DFT code (17 atoms): 233 s on 16 vCPUs (Intel Xeon).", "r²SCAN with spin–orbit coupling Fermi sheets at 295 K, with their orbits in a magnetic field, in our DFT code (17 atoms): 456 s on 16 vCPUs (Intel Xeon)."]}